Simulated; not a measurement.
{"formula": "AgPd(IO3)3", "space_group": "P-1", "property": "relaxed structure and ground state", "method": {"name": "vdW-DF2", "program": "VASP 6.6.1", "in_general": "The crystal is relaxed with density functional theory in VASP, a plane-wave PAW code, using vdW-DF2, a nonlocal van der Waals functional, with spin. DFT starts from a learned potential's guess (PET-MAD or PET-OMat) where that lies near the starting structure, and from the starting structure too where the guess goes far. A few collinear magnetic orders are tried wherever a moment survives, and the relaxation keeps the starting symmetry unless such an order lowers it. All this is at 0 K, for perfectly ordered crystals, without zero-point energy, spin–orbit coupling or a Hubbard U. VASP gives the energies, forces and stresses, and our own optimiser moves the atoms and the cell, with the stress corrected for the finite cutoff."}, "values": {"volume_Å3_per_atom": 17.33, "density_g_per_cm3": 5.06, "formation_energy_eV_per_atom": -0.399, "band_gap_eV": 1.3, "least_direct_gap_eV": 1.36, "magnetic_order": "none"}, "structure": {"cell": {"a": 7.594, "b": 8.217, "c": 8.953, "alpha": 63.46, "beta": 76.28, "gamma": 82.26}, "sites": [["Ag", "2i", 0.317, 0.1845, 0.1626], ["Pd", "1a", 0, 0, 0], ["Pd", "1b", 0, 0, 0.5], ["I", "2i", 0.2462, 0.6432, 0.7714], ["I", "2i", 0.2786, 0.2092, 0.6038], ["I", "2i", 0.3086, 0.7191, 0.2126], ["O", "2i", 0.0789, 0.2247, 0.7738], ["O", "2i", 0.0845, 0.8573, 0.7317], ["O", "2i", 0.1387, 0.2266, 0.4449], ["O", "2i", 0.211, 0.5605, 0.0037], ["O", "2i", 0.2726, 0.9354, 0.0143], ["O", "2i", 0.3182, 0.4517, 0.5116], ["O", "2i", 0.3407, 0.8409, 0.3358], ["O", "2i", 0.4493, 0.3278, 0.8662], ["O", "2i", 0.461, 0.7696, 0.687]], "relaxed_in": "vdW-DF2", "starting_structure": "a measured one from the Crystallography Open Database", "before_relaxation": {"space_group": "P-1", "cell": {"a": 7.315, "b": 7.991, "c": 8.575, "alpha": 63.75, "beta": 76.59, "gamma": 82.27}, "sites": [["Ag", "2i", 0.3167, 0.1786, 0.1575], ["Pd", "1a", 0, 0, 0], ["Pd", "1b", 0, 0, 0.5], ["I", "2i", 0.2465, 0.644, 0.768], ["I", "2i", 0.2798, 0.2091, 0.603], ["I", "2i", 0.3058, 0.7156, 0.2144], ["O", "2i", 0.0791, 0.2238, 0.7721], ["O", "2i", 0.0894, 0.8586, 0.731], ["O", "2i", 0.1405, 0.2263, 0.4422], ["O", "2i", 0.2136, 0.5601, 0.0035], ["O", "2i", 0.2738, 0.9311, 0.0134], ["O", "2i", 0.3214, 0.4513, 0.5092], ["O", "2i", 0.325, 0.8335, 0.3455], ["O", "2i", 0.4461, 0.3266, 0.8576], ["O", "2i", 0.4625, 0.7641, 0.6871]]}}, "measured": ["Measured at 173 K: a = 7.315 Å, b = 7.991 Å, c = 8.575 Å, α = 63.75°, β = 76.59° and γ = 82.27° (Sun et al., Inorganic Chemistry, 2010; COD 4316839). The relaxed volume is 11.1% larger. In the measured cell, the relaxed fractional coordinates put every atom within 0.13 Å of its measured place."], "notes_on_the_results": {"notes": ["Relaxed AgPd(IO₃)₃: space group P-1, 28 atoms in the primitive cell, 17.33 Å³ per atom, 5.06 g/cm³", "Neighbours: Ag has 7 O at 2.39 to 2.99 Å [1 more O at 3.38 Å]. Pd1 and Pd2 have 4 O at 2.06 to 2.09 Å [PdO₄ square]. I1, I2 and I3 have 3 O at 1.82 to 1.95 Å [IO₃ trigonal pyramid]. O1 has 1 I at 1.91 Å and 1 Pd at 2.06 Å (I–O–Pd 121°). O2, O3 and O5 have 1 I at 1.91 to 1.95 Å, 1 Pd at 2.07 to 2.09 Å (I–O–Pd 113 to 121°) and 1 Ag at 2.72 to 2.99 Å. O4 has 1 I at 1.84 Å and 1 Ag at 2.86 Å (I–O–Ag 111°). O6 has 1 I at 1.82 Å. O7, O8 and O9 have 1 I at 1.86 to 1.87 Å and 1 Ag at 2.39 to 2.55 Å (I–O–Ag 111 to 132°). The shortest Ag–Pd distance is 3.26 Å.", "The strongest bonds, judged by their lengths, form layers, and the shortest contact between those is I–O at 2.61 Å.", "Formation energy: −0.399 eV per atom, from fcc Ag (space group Fm-3m), fcc Pd (space group Fm-3m, ferromagnetic in vdW-DF2, unlike the real metal), solid I₂ (space group Cmce) and O₂ molecules.", "Magnetism: no moments survive from a start with parallel spins.", "Band gap (vdW-DF2): 1.30 eV, indirect, from the zone-boundary point k = (0, 0.5, 0) to the zone-boundary point k = (0.5, 0, 0.5). The least direct gap is 1.36 eV, at the zone-boundary point k = (0.5, 0, 0.5). Here k is in the reciprocal axes of the conventional cell."]}, "run_times": {"this_calculation": ["The learned potential PET-MAD, first guess at the structure, which DFT may not use (28 atoms): 18 s on 4 vCPUs (Intel Xeon).", "VASP, vdW-DF2 single point (28 atoms, 12 k-points, spin-polarised, light settings): 2.7 min on 32 vCPUs (AMD EPYC).", "The learned potential PET-OMat, finite-difference Hessian to precondition DFT's relaxation, 2 runs (28 atoms): 13 s each on 4 vCPUs (Intel Xeon).", "VASP, vdW-DF2 relaxation, 2 runs (28 atoms): 15 min (12 k-points, 10 steps) and 20 min (48 k-points, 3 steps) on 32 vCPUs.", "VASP, vdW-DF2 single point with band energies (28 atoms, 3×3×3 k-mesh, bands at 136 k-points): 15 min on 32 vCPUs (AMD EPYC).", "Together these used 28 vCPU-hours."]}}